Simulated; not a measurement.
{"formula": "La3Cu2Ge3", "space_group": "Cmcm", "property": "orbital make-up of the electronic states", "method": {"name": "r²SCAN, with Löwdin's projections of the states", "program": "our DFT code", "known_error": "In our tests on 61 crystals, our DFT code and VASP agreed within 0.05 eV on a centre and 1 point on a share nine times in ten, but another choice of orbitals often changes a share by 10 to 60% of itself, and typically moves a centre by 0.1 eV, or by 0.3 for an early metal's d and 0.7 for a metal's p."}, "notes": ["Our DFT code projects the states on free atoms' orbitals, made orthogonal by Löwdin's method, and our own script averages over energy, so counts and shares are approximate.", "A shell's centre is the mean energy of the middle 80% of its filled states, over all its element's atoms, and its marks are the means around their 10% and 90% points. Its count includes its share of the bonds, so a formally empty shell has one too.", "Energies are from the Fermi level, and states are counted down to −12 eV, or −17 for La 5d, Ge 4s and Ge 4p. A shell may have gaps between its marks, so its centre is a mean and needn't be a level. Weight in a distant band can pull a mark far out, and the centre too.", "Densities of states are of both spins, and are converged to about 5%, except beside narrow peaks and in dips. Those at the Fermi level are averaged over about 0.1 eV, so beside a steep edge they take in its tail.", "The rest of the states lies in shells that aren't named, such as most elements' outer s, or in no orbital, as between the atoms. Most metals' empty p shells aren't projected on, so their neighbours' counts and shares take in part of that weight.", "The d shell of La is wide enough to take in part of the neighbours' states, so its weight in the filled states and at the Fermi level can be too high.", "The f shell of La is empty in the free atom, so its count is mixed in from other states, and its weight in the filled states and at the Fermi level depends much on the projection."], "caution": "The crystal's structure or ground state is in some doubt; see the notes after the results.", "structure": {"cell": {"a": 4.301, "b": 11.137, "c": 15.567}, "sites": [["La", "4c", 0, 0.0725, 0.25], ["La", "8f", 0, 0.358, 0.0953], ["Cu", "8f", 0, 0.3519, 0.6167], ["Ge", "4c", 0, 0.7854, 0.25], ["Ge", "8f", 0, 0.083, 0.0541]], "relaxed_in": "r²SCAN", "starting_structure": "a calculated one from the Alexandria database"}, "values": {"filled_shells": {"La 5d": {"electrons_per_atom": 2.1, "centre_eV": -2.28, "lower_mark_eV": -6.9, "upper_mark_eV": -0.3}, "La 4f": {"electrons_per_atom": 0.2, "centre_eV": -1.78, "lower_mark_eV": -4.8, "upper_mark_eV": -0.3}, "Cu 3d": {"electrons_per_atom": 9.7, "centre_eV": -3.47, "lower_mark_eV": -3.9, "upper_mark_eV": -2.7}, "Ge 4s": {"electrons_per_atom": 1.4, "centre_eV": -8.57, "lower_mark_eV": -10.0, "upper_mark_eV": -5.3}, "Ge 4p": {"electrons_per_atom": 3.1, "centre_eV": -2.38, "lower_mark_eV": -4.8, "upper_mark_eV": -0.8}}, "states_at_the_fermi_level_per_eV_per_atom": 0.77, "mean_states_per_eV_per_atom_in_ranges_from_the_fermi_level": {"−1.5 to 0 eV": 0.57, "−0.3 to 0 eV": 0.45, "0 to 0.3 eV": 0.83, "0 to 1.5 eV": 0.62}, "shares_at_the_fermi_level_percent": {"La 5d": 69, "Ge 4p": 12, "La 4f": 4, "Cu 3d": 4, "Ge 4s": 1, "the rest": 11}, "states_at_the_fermi_level_per_eV_per_atom_of_its_element": {"La 5d": 1.42, "La 4f": 0.089, "Cu 3d": 0.11, "Ge 4s": 0.019, "Ge 4p": 0.24}}, "ground_state": {"method": "r²SCAN", "program": "our DFT code", "energy_above_hull_meV_per_atom": 65, "magnetic_order": "none"}, "notes_on_the_results": {"notes": ["Within 1.5 eV of the Fermi level the density of states, per eV and atom and averaged over about 0.1 eV, is highest (1.00) at the upper end of that range. Within 1.5 eV of the Fermi level it is lowest (0.24) at −0.40 eV.", "The remaining notes are on the crystal's structure and ground state.", "The crystal's relaxation moved far from the starting structure."]}, "run_times": {"this_property": ["Our DFT code, r²SCAN single point with density of states (16 atoms, 243 k-points, 1,280-point k-mesh for the density of states): 94 s on 16 vCPUs (Intel Xeon)."]}}